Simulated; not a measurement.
{"film": "amorphous In–Ga–Zn oxide (In:Ga:Zn = 2:1:2)", "defect": "one H in an oxygen vacancy", "method": "Plane-wave PAW DFT in VASP 6.6.1, with the potentials In_d, Ga_d_GW, Zn, O and H, at 450 eV, in a periodic amorphous cell of about 72 metal atoms, made self-consistent at the one k-point (¼, ¼, ¼). Each run begins with a rough one in PBEsol, which in a charged cell gives a BRMIX warning, as it starts from neutral atoms. Every run is a single point at a structure that r²SCAN relaxed in our DFT code, in a cell that a learned potential had quenched. A defect's structure is a minimum from a search about one site. It needn't be the lowest there, nor its charge the stable one. The cell has one defect for about 100 O, and a uniform background cancels any charge. Its O are matched to the perfect film's by the least movement, which also names any vacant site, and a distance from the defect is from the nearest of that site and its H. r²SCAN and LAK are meta-GGAs, and HSE06 is a screened hybrid. A shift is a core electron's binding energy, as XPS sees it, less its element's mean in the perfect cell. An initial-state shift has no hole, and is that of the depth of r²SCAN's 1s level, for the metals too. A shift with the hole comes from the cost in total energy of taking an electron from one atom's O 1s, In 3d, Ga 2p or Zn 2p shell and out of the cell, while the valence electrons relax, without spin, and the atoms and the other core electrons are held. That cost less the 1s level's depth is set against its mean over eight O, or two atoms of that metal, drawn at random from the perfect cell, and the difference is added to the initial-state shift. A defect's cell is aligned with the perfect one on the levels of the half of the atoms that lie furthest from the defect. The atoms described are any hydroxyl's O, the nearest metal to any H on metal and, where electrons are trapped, the nearby metal or pair of metals whose spheres gain most s electrons in r²SCAN. Beside an H, those must also match the metals that hold the electrons in our DFT code. If that leaves no O or no metal, the most changed one is added, which is that within 4 Å whose 1s level the defect moves most, up or down. In, Ga and Zn count as bonded to O within 2.65, 2.35 and 2.5 Å, and to H within 2.45, 2.2 and 2.25, and H to O within 1.3.", "film's_making": "The film is modelled by 7 cubic, periodic and stoichiometric cells of 161 atoms, with no surface and no hydrogen of their own. A learned potential cooled each from a melt, at 10 K/ps from 1,900 to 700 K, at no pressure. 1 more of this film's cells was dropped for beginning to crystallise. r²SCAN relaxed the cells to zero pressure, though a cube keeps a shear stress of about 1 GPa, and aged them: it put a vacancy (neutral, and +2) or a proton at each O, or a hydride beside each metal atom, relaxed, undid that and relaxed again, and kept any form that was over 0.04 eV lower with no O–O or metal–metal bond. A wider search can still find lower ones. A sputtered or ALD film isn't made so, and its structure may differ.", "known_errors": "An initial-state shift can have the wrong sign beside a defect: in our first 450 or so defects, r²SCAN's hole added 0.4 to 1.0 eV at a hydroxyl, and took 0.3 to 1.0 eV from a metal with trapped electrons, 0.2 ± 0.1 from a hydride's metal and 0.1 ± 0.2 from an O beside a vacancy. Beside a charged defect that was alone, with no free carriers, the shifts would be roughly 0.2 eV higher for each positive charge and lower for each negative one, which can be 100% of them, and that isn't added. The few drawn atoms leave the zero of the shifts with a hole unsure by about 0.04 eV, or 8% of a shift of 0.5 eV. In five defects' cells, a cutoff of 600 eV or four k-points moved r²SCAN's shifts by at most 0.01 eV, or 2% of their mean size. Between gases, such shifts were within about 5% of those of PySCF with all electrons, though each metal had only two or three gases. No larger cell was tried, and no second code has repeated a film.", "lab_check": "Against hydroxyls' measured O 1s shifts in eight crystalline hydroxides and oxyhydroxides, r²SCAN's were 14% (0.16 eV) off on average, mostly too small, which passes our bar of 25%. LAK's and HSE06's were 12% off. In amorphous InGaZnO₄, ZnGa₂O₄ and ZnAl₂O₄, seven separations of O 1s from a metal's line, less the same in that metal's own oxide, were 92% (0.23 eV) off in r²SCAN, which misses that bar, though the sources themselves scatter by 0.1 to 0.3 eV. The shifts of metal–metal bonds in GaSe and InSe had the right sign and were 33% too small, but are too few for a test. No shift at a vacancy or a hydride was checked.", "series": "XPS shifts: single H atoms in oxygen vacancies in amorphous In–Ga–Zn oxide (In:Ga:Zn = 2:1:2)", "cell": {"name": "cell 3, site 140", "atoms_with_no_defect": "In28 Ga14 Zn28 O91", "side_Å": 12.62, "film's_density_g/cm³": 6.03}, "charge": "+1", "hydrogen_is": "H on metal", "metals_about_the_vacant_site_in_the_perfect_film": "In2Zn2", "atoms_within_4_Å_of_the_defect_or_described_below,_by_their_numbers_in_this_cell,_xyz_in_Å": "the vacant site: -0.12 0.23 0.23; H 160: 0.00 0.00 0.00; Zn 58: 0.44 -1.54 0.61; Zn 47: -1.30 -0.07 -1.13; In 26: 1.37 1.90 0.10; O 93: -2.38 1.21 -0.10; In 23: -1.69 1.27 2.04; O 89: 1.49 -1.94 -1.00; O 157: 0.02 2.47 1.77; O 146: -0.25 -0.16 3.10; O 130: 2.29 0.81 1.74; O 145: 0.42 2.47 -1.71; O 77: -0.86 -2.75 1.31; O 92: -2.70 -1.48 -0.75; O 122: 1.75 -2.01 1.97; Zn 61: 0.17 -2.11 -2.56; O 152: -1.36 -0.89 -2.91; Ga 30: 1.61 -0.38 3.04; O 124: 2.88 1.20 -1.33; Zn 67: 3.14 -0.77 -1.31; O 106: 1.22 0.15 -3.26; Zn 69: -1.43 -1.71 2.83; O 113: -2.90 -0.45 2.26; Zn 46: -3.72 -0.42 0.46; Ga 39: 1.80 1.92 -2.83; Ga 37: -2.86 2.92 -0.67", "atoms": [{"line": "O 1s of atom 157", "is": "the most changed O within 4 Å", "neighbours_(and_how_many_O_each_metal_has)": "Zn at 1.97 Å (4 O), In at 2.11 Å (6 O), In at 2.22 Å (5 O), In at 2.34 Å (6 O)", "from_the_defect_Å": 2.72, "in_the_perfect_film": "Zn at 1.95 Å (4 O), In at 2.11 Å (6 O), In at 2.22 Å (6 O), In at 2.29 Å (6 O)", "moved_from_there_Å": 0.19, "initial-state_shift_in_r²SCAN_eV": 0.54, "of_which_the_change_from_the_perfect_film_eV": 0.34, "shift_with_the_hole_eV": {"r²SCAN": 0.26, "LAK": 0.28, "HSE06": 0.28}}, {"line": "Zn 2p of atom 58", "is": "the nearest metal to an H on metal", "neighbours": "O at 1.92, 1.94 and 1.96 Å; H at 1.72 Å; nearest metal Zn at 2.87 Å", "from_the_defect_Å": 1.72, "in_the_perfect_film": "O at 1.93, 1.93, 1.94 and 1.97 Å; nearest metal Ga at 2.86 Å", "moved_from_there_Å": 0.07, "initial-state_shift_in_r²SCAN_eV": 0.78, "of_which_the_change_from_the_perfect_film_eV": 0.91, "shift_with_the_hole_eV": {"r²SCAN": 0.4, "LAK": 0.36, "HSE06": 0.4}}], "other_atoms_within_4_Å": {"columns": "the atom (and its neighbours), its distance from the defect in Å, its initial-state shift in r²SCAN, and the change in that from the perfect film, in eV", "rows": ["Zn 47 (3 O and 1 H, was 4 O) 1.72 1.15 0.64", "In 26 (5 O and 1 H, was 6 O) 2.24 0.41 0.47", "O 93 (InGaZn2) 2.48 0.59 0.23", "In 23 (6 O) 2.62 0.26 0.26", "O 89 (GaZn3) 2.64 0.61 0.02", "O 146 (In2GaZn) 2.90 0.15 -0.15", "O 130 (In2GaZn) 2.90 0.23 0.17", "O 145 (InGaZn) 3.01 -0.17 0.26", "O 77 (InZn3) 3.17 -0.05 0.08", "O 92 (In2Zn2) 3.17 0.13 0.18", "O 122 (GaZn3) 3.31 -0.13 0.03", "Zn 61 (4 O) 3.32 0.12 -0.02", "O 152 (InZn3) 3.34 0.46 0.02", "Ga 30 (5 O) 3.36 -0.04 -0.02", "O 124 (InGaZn2) 3.39 0.19 0.06", "Zn 67 (4 O) 3.49 -0.16 -0.01", "O 106 (Ga2Zn) 3.49 -0.08 0.01", "Zn 69 (4 O) 3.50 -0.11 -0.07", "O 113 (In2Zn2) 3.51 0.05 -0.10", "Zn 46 (4 O) 3.67 0.37 0.03", "Ga 39 (5 O) 3.86 0.05 0.07", "Ga 37 (4 O) 3.94 -0.11 -0.03"]}, "initial-state_shifts_in_r²SCAN_of_the_cell's_90_O": {"mean_change_from_the_perfect_film_of_the_13_within_4_Å_eV": 0.09, "greatest_eV": {"here": 0.61, "at_the_same_sites_in_the_perfect_film": 0.59}, "number_over_+0.8_eV": {"here": 0, "at_the_same_sites_in_the_perfect_film": 0}}, "rough_addition_to_the_shifts_beside_the_defect_if_it_were_alone,_with_no_background_or_free_carriers,_as_a_point_charge_in_the_film's_calculated_static_permittivity_eV": 0.2, "mean_seconds_for_one_hole_on_16_vCPUs,_with_the_last_two_starting_from_r²SCAN's_orbitals": {"the start in PBEsol": 394, "r²SCAN": 622, "LAK": 952, "HSE06": 3142}, "run_times": ["r²SCAN ground state, with core levels and field gradients, in VASP, 2 runs (161 atoms): 564 to 680 s each on 16 vCPUs (AMD EPYC).", "single points with a core hole in r²SCAN, then LAK, then HSE06, in VASP, 2 runs (161 atoms): 3,477 to 6,748 s each on 16 vCPUs (AMD EPYC).", "LAK ground state, with core levels and field gradients, in VASP (161 atoms): 623 s on 16 vCPUs (AMD EPYC).", "HSE06 ground state, with core levels and field gradients, in VASP (161 atoms): 2,646 s on 16 vCPUs (AMD EPYC)."]}